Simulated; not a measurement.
{"reaction": "SiMe3(NH2) → SiMe3 + NH2", "what": "Loss of NH2 from aminotrimethylsilane as a radical, in the gas", "ligands": {"Me": "methyl", "NH2": "amido"}, "about": "Each species is calculated as one uncharged molecule in vacuum, in its lowest form found, whatever its form in a real solid, liquid or vapour. Molecules are chosen to fill series, and some have never been made.", "series": ["Loss of NH2 from MMe3(NH2) as a radical, in the gas", "Loss of X from SiMe3X as a radical, in the gas", "Loss of NH2 from Si(NH2)Z3 as a radical, in the gas", "Loss of NH2 from Si(NH2)ₙMe₄₋ₙ as a radical, in the gas"], "method": {"program": "The DFT code, in Gaussian basis sets, with all electrons and scalar relativity (X2C).", "structures": "Shapes, conformers and spins were searched with the learned potential OrbMol-v2. The lowest few of each spin were then relaxed in PBE0-D3(BJ), which also gave the harmonic vibrations. That used x2c-TZVPPall on C and H, and the energies' basis on other atoms.", "energies": "Single points on those structures, each with a search for lower electronic states, in x2c-TZVPPall (quadruple zeta from K on) with added diffuse functions, and with no counterpoise correction. Open shells are unrestricted, and so is a singlet where that lowers it. Each species has the spin that is lowest in ωB97M-V, which is the main method. ωB97M(2) is a double hybrid.", "CCSD(T)": "On restricted Hartree–Fock orbitals, in x2c-TZVPPall, plus MP2's change on going to x2c-QZVPPall with added diffuse functions. Hf to Hg instead have cc-pwCVTZ-PP and cc-pwCVQZ-PP, with core potentials. The valence is correlated, with any shells just under it, and the rest is frozen. It isn't extrapolated to a complete basis.", "thermal_terms": "An ideal gas at 1 bar, of rigid rotors with PBE0-D3(BJ)'s unscaled harmonic vibrations. The entropy of modes under about 100 cm⁻¹ is damped by Grimme's formula. Only one conformer counts, so entropies and free energies of floppy molecules are rough. All the methods share these terms, and the spin–orbit shift.", "charges_and_bond_orders": "Intrinsic charges and spin populations come from the DFT code's own form of intrinsic atomic orbitals, and bond orders are Wiberg–Mayer indices in similar orbitals.", "spin_orbit_coupling": "Only degenerate radicals' first-order lowering is counted, from their PBE0 orbitals, or for a free atom from the DFT code's built-in PBE atom."}, "check_against_measurements": "This reaction counts as unchecked, as the check had too few cases like it. On 36 measured main-group bond enthalpies (nearly all to H, halogens or alkyls, and none of them to Ga or In), ωB97M-V is off by a mean of 10 kJ/mol (3.1%), and passes the marks that were set beforehand.", "check_of_the_search": "Of 139 random reactions that were searched again, with 2.5 times the effort and other random starts, 0 of 263 species and 2 of 32 saddles came out over 4 kJ/mol lower. The largest fall in a barrier was 41 kJ/mol (13%). The reaction enthalpies moved by a mean of 0.1 kJ/mol (0.04%). That leaves out 1 whose repeat hadn't ended.", "products_less_reactants": {"enthalpy_at_298_K_kJ_per_mol": {"ωB97M-V": 461.5, "PBE0-D3(BJ)": 434.2, "r²SCAN-D4": 425.0, "ωB97M(2)": 459.8, "CCSD(T)": 451.4}, "agreement": "The 5 values agree on its sign. They span 36 kJ/mol, or 8% of ωB97M-V's.", "its_parts_kJ_per_mol": {"ωB97M-V electronic energy": 476.9, "spin–orbit shift": 0.0, "PBE0-D3(BJ) zero-point energy": -20.3, "heating to 298 K": 4.8}, "PBE0-D3(BJ)_entropy_at_298_K_J_per_mol_K": 156, "ωB97M-V_Gibbs_energy_at_1_bar_kJ_per_mol": {"298 K": 415, "500 K": 384, "700 K": 353}, "D3(BJ)_dispersion's_part_of_PBE0's_value_kJ_per_mol": 6.3}, "the_broken_bond_in_PBE0-D3(BJ)": {"ligand": "NH2", "distances_Å": {"Si–N": 1.732}, "bond_order": 0.88, "relaxed_force_constant_N_per_m": 368, "ligand's_intrinsic_charge_e": -0.38, "ligand's_Bader_charge_e": -0.79, "electronic_energy_to_part_the_unrelaxed_fragments_kJ_per_mol": 453, "their_relaxation_afterwards_kJ_per_mol": {"the rest": -1, "the ligand": -4}}, "ceilings_on_the_rate": {"method": "A rough ceiling, as no path was searched: the equilibrium constant, times the rate at which the two products would rejoin if every collision of hard spheres 5 Å across did so, and at most kT/h. A barrier to rejoining, a change of spin or the need to line up makes the real rate lower, perhaps by powers of ten. It's the forward rate alone, in the high-pressure limit, so a small molecule at a reactor's pressure can be far slower, and a surface far faster. The rates aren't checked against measurements, and an error of 10 kJ/mol changes one 8-fold at 300 °C. The methods share their entropies, whose error can be tenfold too, and isn't in the spread.", "200 °C": {"log10_of_the_rate_per_s": {"ωB97M-V": -32.8, "PBE0-D3(BJ)": -29.8, "r²SCAN-D4": -28.8, "ωB97M(2)": -32.6, "CCSD(T)": -31.7}, "spread_across_methods_in_powers_of_ten": 4.0, "in_ωB97M-V": {"set_by": "the products' parting", "ΔH_kJ_per_mol": 461, "log10_of_the_prefactor_of_exp(−ΔH/RT)_per_s": 18.1}}, "300 °C": {"log10_of_the_rate_per_s": {"ωB97M-V": -24.0, "PBE0-D3(BJ)": -21.5, "r²SCAN-D4": -20.6, "ωB97M(2)": -23.8, "CCSD(T)": -23.0}, "spread_across_methods_in_powers_of_ten": 3.3, "in_ωB97M-V": {"set_by": "the products' parting", "ΔH_kJ_per_mol": 460, "log10_of_the_prefactor_of_exp(−ΔH/RT)_per_s": 18.0}}, "400 °C": {"log10_of_the_rate_per_s": {"ωB97M-V": -17.8, "PBE0-D3(BJ)": -15.6, "r²SCAN-D4": -14.9, "ωB97M(2)": -17.6, "CCSD(T)": -17.0}, "spread_across_methods_in_powers_of_ten": 2.8, "in_ωB97M-V": {"set_by": "the products' parting", "ΔH_kJ_per_mol": 459, "log10_of_the_prefactor_of_exp(−ΔH/RT)_per_s": 17.8}}}, "species": [{"species": "SiMe3(NH2)", "name": "aminotrimethylsilane", "formula": "C3H11NSi", "spin": "singlet", "starts_relaxed": {"by the learned potential": 24, "by DFT, until clearly higher": 1}, "in_PBE0-D3(BJ)": {"bonds_to_the_centre": [{"ligand": "Me", "count": 3, "distances_Å": {"Si–C": 1.869}, "bond_order": 0.88, "relaxed_force_constant_N_per_m": 289, "ligand's_intrinsic_charge_e": -0.3}, {"ligand": "NH2", "count": 1, "distances_Å": {"Si–N": 1.732}, "bond_order": 0.88, "relaxed_force_constant_N_per_m": 368, "ligand's_intrinsic_charge_e": -0.38}], "angles_degrees": {"C–Si–C": [109, 112], "C–Si–N": [107, 114]}, "centre's_charge_e": {"intrinsic": 1.31, "Bader": 2.94}, "dipole_moment_D": 0.71, "highest_filled_level_eV": -6.98, "orbital_gap_eV": 6.68, "zero_point_energy_kJ_per_mol": 358.1, "entropy_at_298_K_J_per_mol_K": 376, "strongest_harmonic_infrared_bands_[cm⁻¹,km/mol]": [[397, 173], [853, 102], [903, 303], [1272, 97], [3123, 52]], "atoms_Å": "Si 0.000 0.000 0.000; C 1.824 -0.178 -0.367; H 2.360 -0.577 0.496; H 2.266 0.786 -0.629; H 1.992 -0.854 -1.210; C -0.301 1.080 1.496; H 0.221 0.689 2.372; H -1.366 1.134 1.735; H 0.047 2.100 1.318; C -0.840 0.781 -1.486; H -1.915 0.887 -1.319; H -0.703 0.169 -2.381; H -0.436 1.774 -1.696; N -0.593 -1.580 0.391; H -1.517 -1.683 0.777; H -0.386 -2.355 -0.218"}}, {"species": "SiMe3", "name": "trimethylsilicon", "formula": "C3H9Si", "spin": "doublet", "⟨S²⟩_in_ωB97M-V": 0.751, "starts_relaxed": {"by the learned potential": 16, "by DFT, until clearly higher": 1}, "in_PBE0-D3(BJ)": {"bonds_to_the_centre": [{"ligand": "Me", "count": 3, "distances_Å": {"Si–C": 1.879}, "bond_order": 0.93, "relaxed_force_constant_N_per_m": 273, "ligand's_intrinsic_charge_e": -0.28}], "angles_degrees": {"C–Si–C": [110]}, "centre's_charge_e": {"intrinsic": 0.85, "Bader": 2.1}, "centre's_intrinsic_spin_population": 0.89, "dipole_moment_D": 0.73, "highest_filled_level_eV": -5.2, "orbital_gap_eV": 3.71, "zero_point_energy_kJ_per_mol": 287.4, "entropy_at_298_K_J_per_mol_K": 337, "strongest_harmonic_infrared_bands_[cm⁻¹,km/mol]": [[725, 30], [860, 192], [1261, 46], [3029, 30], [3112, 22]], "atoms_Å": "Si 0.000 0.000 0.000; C 0.054 0.152 1.872; H -0.564 -0.611 2.349; H 1.072 0.048 2.250; H -0.323 1.133 2.182; C 1.090 1.308 -0.794; H 0.731 2.309 -0.529; H 1.080 1.225 -1.882; H 2.124 1.222 -0.457; C -1.767 0.159 -0.618; H -2.412 -0.603 -0.177; H -2.173 1.140 -0.350; H -1.819 0.059 -1.704"}}, {"species": "NH2", "name": "aminyl radical", "formula": "H2N", "smiles": "[NH2]", "spin": "doublet", "⟨S²⟩_in_ωB97M-V": 0.753}], "run_times": ["search over shapes, conformers and spins, with the learned potential OrbMol-v2, 3 runs (3 to 16 atoms): 13 to 85 s each on 4 vCPUs (AMD EPYC).", "PBE0-D3(BJ) relaxations and vibrations, in the DFT code, 3 runs (3 to 16 atoms): 11 to 36 s each on 4 vCPUs (AMD EPYC).", "single points in four functionals, with PBE0's charges and bond orders, in the DFT code, 3 runs (3 to 16 atoms): 13 to 86 s each on 4 vCPUs (AMD EPYC).", "CCSD(T) in a triple-zeta basis, and MP2 in a quadruple-zeta one, in the DFT code, 2 runs (13 to 16 atoms): 33 to 43 s each on 16 vCPUs (AMD EPYC).", "CCSD(T) in a triple-zeta basis, and MP2 in a quadruple-zeta one, in the DFT code (3 atoms): 6 s on 4 vCPUs (AMD EPYC).", "PBE0-D3(BJ) single points of the two unrelaxed fragments, in the DFT code (13 atoms): 5 s on 4 vCPUs (AMD EPYC)."]}